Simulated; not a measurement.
{"formula": "MgTe", "space_group": "R3m", "property": "Raman spectrum", "method": {"name": "harmonic modes at Γ, from force constants by displacements in r²SCAN+rVV10, and Born charges and Raman tensors by perturbation theory in r²SCAN, with Placzek's formula for a powder's areas at 532 nm and 300 K, off resonance", "program": "The DFT code, with our own scripts for the modes, their symmetries and their areas", "known_error": "In our tests on 40 insulators, half of 110 measured Raman lines were met within 1.4%, and nine in ten within 7%; the line of largest area was the one that is measured strongest in 8 of 10 crystals (whose spectra we took from memory), and no efficiency was set against a measured one."}, "notes": ["Strongest means of largest area. Widths aren't calculated, and a narrow line may stand taller.", "Only a few kinds of bond are examined in naming a mode's motion, so it may also stretch others.", "Stability away from Γ wasn't calculated.", "The values leave out spin–orbit coupling.", "The remaining notes are on the crystal's structure and ground state.", "The gap in r²SCAN+rVV10 is typically 20 to 30% too narrow, by our tests.", "With spin–orbit coupling a gap in r²SCAN+rVV10 is usually too narrow, so it needn't be nearer the real one than the gap without."], "values": {"lines_allowed_by_symmetry": 10, "strongest_line_cm-1": 239, "strongest_line_percent_of_area": 41, "strongest_line_efficiency_1e-9_per_cm_per_sr": 11, "total_efficiency_1e-9_per_cm_per_sr": 26, "lines": [{"frequency_cm-1": 36, "symmetry": "E", "area_percent_of_strongest": null, "kinetic_energy_and_motion": "Te 84%, Mg 16%"}, {"frequency_cm-1": 37, "symmetry": "E", "area_percent_of_strongest": null, "kinetic_energy_and_motion": "Te 85%, Mg 15%"}, {"frequency_cm-1": 102, "symmetry": "A1", "area_percent_of_strongest": 3, "kinetic_energy_and_motion": "Te 93%"}, {"frequency_cm-1": 104, "symmetry": "A1", "area_percent_of_strongest": 7, "kinetic_energy_and_motion": "Te 93%"}, {"frequency_cm-1": 238, "symmetry": "E", "area_percent_of_strongest": 46, "kinetic_energy_and_motion": "Mg 84%, Te 16%; stretches Mg–Te"}, {"frequency_cm-1": 239, "symmetry": "A1", "area_percent_of_strongest": 100, "kinetic_energy_and_motion": "Mg 84%, Te 16%; stretches Mg–Te"}, {"frequency_cm-1": 240, "symmetry": "E", "area_percent_of_strongest": 23, "kinetic_energy_and_motion": "Mg 84%, Te 16%; stretches Mg–Te"}, {"frequency_cm-1": 243, "symmetry": "E", "area_percent_of_strongest": 58, "kinetic_energy_and_motion": "Mg 84%, Te 16%; stretches Mg–Te"}, {"frequency_cm-1": 275, "symmetry": "A1", "area_percent_of_strongest": 1, "kinetic_energy_and_motion": "Mg 93%; stretches Mg–Te"}, {"frequency_cm-1": 277, "symmetry": "A1", "area_percent_of_strongest": 5, "kinetic_energy_and_motion": "Mg 93%; stretches Mg–Te"}], "optical_modes_by_where_symmetry_allows_them": {"Raman and infrared": "5A1 + 5E"}, "mean_electronic_permittivity": 4.96}, "structure": {"cell": {"a": 4.559, "c": 33.413}, "sites": [["Mg", "3a", 0, 0, 0], ["Mg", "3a", 0, 0, 0.222], ["Mg", "3a", 0, 0, 0.4444], ["Te", "3a", 0, 0, 0.0835], ["Te", "3a", 0, 0, 0.3056], ["Te", "3a", 0, 0, 0.528]], "relaxed_in": "r²SCAN+rVV10", "starting_structure": "a calculated one from the Alexandria database"}, "ground_state": {"method": "r²SCAN+rVV10", "program": "dft", "energy_above_hull_meV_per_atom": 0, "magnetic_order": "none"}, "notes_on_the_results": {"notes": ["Its lines under 50 cm⁻¹ aren't counted among the strongest, in the shares or in the efficiencies. They lie close to the laser's own line, and their areas go nearly as the inverse square of an unsure frequency. As calculated, and in percent of the strongest line above 50 cm⁻¹, those areas are 13 at 36 and 63 at 37 cm⁻¹.", "A spectrum might not resolve the strongest and the lines at 238.4 and 239.9 cm⁻¹. As one line, they would have an efficiency of 17.9 × 10⁻⁹ per cm and steradian, but only vibrations that symmetry makes equal count as one line here.", "In the vibration at 239 cm⁻¹, with the largest move of an atom taken as 0.1 Å, the first-order changes of length include −0.04 to +0.12 Å for Mg–Te (2.79 Å long).", "For the three strongest lines above 50 cm⁻¹, the sites with at least 15% of the kinetic energy are: Mg2 (31%), Mg3 (28%) and Mg1 (25%) in the A1 line at 239 cm⁻¹; Mg2 (44%) and Mg3 (26%) in the E line at 243 cm⁻¹; Mg1 (50%) and Mg3 (35%) in the E line at 238 cm⁻¹. An element's sites are numbered in the structure's order.", "Polar modes are given at their transverse frequencies, with only the Raman area that is scattered within about 15 cm⁻¹ of those. Their longitudinal and oblique waves scatter at other frequencies, up to 292 cm⁻¹, and are left out of the lines, the total and the shares."]}, "run_times": {"this_property": ["r²SCAN+rVV10 finite-difference Γ-point phonons with their ground state (6 atoms, 50 k-points): 19 s on 16 vCPUs (AMD EPYC).", "r²SCAN DFPT permittivity and Born charges with their ground state (6 atoms, 50 k-points, further k-points of its own for the field's response): 83 s on 4 vCPUs (Intel Xeon).", "r²SCAN DFPT Raman tensors and χ⁽²⁾ with their ground state (6 atoms, 16 k-points, 256-point k-mesh for the density and further k-points of its own for the field's response): 87 s on 16 vCPUs (AMD EPYC).", "Together these used 34 vCPU-minutes."]}}